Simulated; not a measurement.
{"formula": "Y3Mg2Pd4", "space_group": "C2/m", "property": "electric field gradients and quadrupole couplings", "method": {"name": "r²SCAN", "program": "our DFT code", "known_error": "In our tests on 74 crystals, 83 quadrupole couplings of various elements lay typically 10% from the measured ones, and within 25% four times in five, though small ones can be far off."}, "notes": ["The gradients are for atoms at rest. Vzz is the tensor's principal value of largest size. A coupling is the size of eQVzz/h, for the isotope's tabulated quadrupole moment Q (Stone, IAEA, INDC(NDS)-0833, 2021). A site's number counts its element's sites in the structure's order."], "caution": "Some of these results are doubtful; see the notes after them.", "structure": {"cell": {"a": 9.938, "b": 4.273, "c": 9.028, "beta": 93.82}, "sites": [["Y", "2a", 0, 0, 0], ["Y", "4i", 0.3725, 0, 0.6148], ["Mg", "4i", 0.327, 0, 0.2103], ["Pd", "4i", 0.0845, 0, 0.6276], ["Pd", "4i", 0.2929, 0, 0.9105]], "relaxed_in": "r²SCAN", "starting_structure": "a calculated one from the Alexandria database"}, "values": {"sites": {"Y1": {"Vzz_1e21_V_per_m2": 5.23, "asymmetry": 0.85}, "Y2": {"Vzz_1e21_V_per_m2": -2.14, "asymmetry": 0.32}, "Mg": {"Vzz_1e21_V_per_m2": 2.34, "asymmetry": 0.01, "Vzz_axis": "at 76° to its shortest bond (to Pd)", "isotope": "25Mg", "quadrupole_coupling_size_MHz": 11.3, "highest_NQR_line_MHz": 3.38}, "Pd1": {"Vzz_1e21_V_per_m2": -11.4, "asymmetry": 0.78, "isotope": "105Pd", "quadrupole_coupling_size_MHz": 182, "highest_NQR_line_MHz": 49.8}, "Pd2": {"Vzz_1e21_V_per_m2": 4.4, "asymmetry": 0.32, "isotope": "105Pd", "quadrupole_coupling_size_MHz": 70.2, "highest_NQR_line_MHz": 20.7}}}, "ground_state": {"method": "r²SCAN", "program": "our DFT code", "energy_above_hull_meV_per_atom": 52, "magnetic_order": "none"}, "notes_on_the_results": {"notes": ["The gradient at Pd1 and Pd2 is what is left of large parts that cancel. In our repeats of gradients over 0.3 × 10²¹ V/m² that passed our other checks, our DFT code's and VASP's sizes differed by over a quarter at 3 of 36 sites of Pd and 12 of 55 of Pt.", "At Y1, Y2, Pd1 and Pd2, a coarser mesh of k-points may change the gradient by up to a quarter, or by 0.04 × 10²¹ V/m² where it is small.", "Where the asymmetry is near 1, Vzz's sign and axis say little."]}, "run_times": {"this_property": ["Our DFT code, r²SCAN single point with electric field gradients, 2 runs (9 atoms): 22 s (1,024 k-points) and 38 s (2,400 k-points) on 16 vCPUs (AMD EPYC)."]}}